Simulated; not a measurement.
{"formula": "LiBH4", "space_group": "Pnma", "property": "Seebeck coefficient against doping and temperature", "of": {"carriers": "holes"}, "method": {"name": "Boltzmann equation at a constant relaxation time, on r²SCAN's bands with spin–orbit coupling", "program": "The DFT code and BoltzTraP2 26.3.1", "known_error": "In our only tests with gaps over 1 eV in r²SCAN, on three oxides and TiCoSb, whose gaps reach 2.2 eV, it fell short of all 14 measured coefficients, typically by a third."}, "notes": ["BoltzTraP2 interpolated the bands from 213 k-points that symmetry leaves distinct, and misses further points near the edges by about 2 meV.", "Each mass is that of one parabolic band with as many holes and the same conductivity or Seebeck coefficient.", "The values without an axis are for grains of all orientations side by side.", "While one sign of carrier conducts, the coefficient depends on how the relaxation time changes with energy, and not on its length. The second set of values has scattering in proportion to the density of states, which in doped crystals missed measurements by more, nearly always falling short, and sometimes had the wrong sign.", "Doping only moves the Fermi level in the static crystal's bands, which is crude at 10²¹ per cm³. Phonon drag and polarons are left out, and whether the crystal can be so doped or so heated isn't calculated.", "The remaining notes are on the crystal's structure and ground state.", "The gap in r²SCAN is typically 20 to 30% too narrow, by our tests."], "caution": "Some of these results are doubtful; see the notes after them.", "values": {"net_doping_per_cm3": [1e+18, 1e+19, 1e+20, 1e+21], "seebeck_coefficient_microvolt_per_K": {"300 K": [653, 456, 271, 153], "600 K": [813, 615, 419, 238], "900 K": [871, 673, 475, 282]}, "seebeck_coefficient_with_scattering_by_density_of_states_microvolt_per_K": {"300 K": [553, 356, 165, 25], "600 K": [686, 488, 293, 125], "900 K": [773, 575, 379, 198]}, "seebeck_coefficient_by_axis_microvolt_per_K": {"a": {"300 K": [697, 500, 316, 178], "600 K": [832, 634, 437, 247], "900 K": [878, 680, 482, 286]}, "b": {"300 K": [635, 438, 252, 148], "600 K": [812, 614, 419, 244], "900 K": [874, 676, 478, 286]}, "c": {"300 K": [666, 469, 282, 144], "600 K": [801, 602, 406, 222], "900 K": [859, 661, 463, 270]}}, "conductivity_over_relaxation_time_1e18_per_ohm_m_s": {"300 K": [0.011, 0.11, 1.0, 8.2], "600 K": [0.0078, 0.078, 0.77, 7.2], "900 K": [0.0066, 0.066, 0.66, 6.4]}, "conductivity_over_relaxation_time_by_axis_1e18_per_ohm_m_s": {"a": {"300 K": [0.0051, 0.051, 0.51, 5.3], "600 K": [0.0048, 0.048, 0.48, 4.7], "900 K": [0.0043, 0.043, 0.43, 4.2]}, "b": {"300 K": [0.019, 0.19, 1.7, 12], "600 K": [0.012, 0.12, 1.2, 11], "900 K": [0.01, 0.1, 1.0, 9.9]}, "c": {"300 K": [0.0092, 0.092, 0.9, 7.6], "600 K": [0.0065, 0.065, 0.64, 5.9], "900 K": [0.0052, 0.052, 0.51, 4.9]}}, "fermi_level_below_the_valence_band_top_eV": {"300 K": [-0.13, -0.07, 0.0, 0.08], "600 K": [-0.34, -0.22, -0.1, 0.03], "900 K": [-0.58, -0.4, -0.22, -0.03]}, "conductivity_mass_in_electron_masses": {"300 K": [2.6, 2.6, 2.7, 3.4], "600 K": [3.6, 3.6, 3.7, 3.9], "900 K": [4.3, 4.3, 4.3, 4.4]}, "seebeck_mass_in_electron_masses": {"300 K": [3.4, 3.5, 3.8, 6.3], "600 K": [5.9, 6.0, 6.0, 6.6], "900 K": [6.2, 6.2, 6.2, 6.3]}, "highest_power_factor_over_relaxation_time_1e10_W_per_m_K2_s": {"300 K": 19, "600 K": 41, "900 K": 51}, "doping_at_that_power_factor_per_cm3": {"300 K": 1e+21, "600 K": 1e+21, "900 K": 1e+21}, "seebeck_coefficient_at_that_power_factor_microvolt_per_K": {"300 K": 153, "600 K": 238, "900 K": 282}, "gap_of_these_bands_eV": 7.61}, "structure": {"cell": {"a": 7.189, "b": 4.369, "c": 6.548}, "sites": [["Li", "4c", 0.1563, 0.25, 0.1138], ["B", "4c", 0.3105, 0.25, 0.4257], ["H", "4c", 0.4038, 0.25, 0.2695], ["H", "4c", 0.4105, 0.25, 0.5757], ["H", "8d", 0.2099, 0.0258, 0.4243]], "relaxed_in": "r²SCAN", "starting_structure": "a calculated one from the Materials Project"}, "ground_state": {"method": "r²SCAN", "program": "dft", "energy_above_hull_meV_per_atom": 0, "magnetic_order": "none"}, "notes_on_the_results": {"notes": ["The bands have a gap of 7.61 eV, against a gap of 7.61 eV without spin–orbit coupling.", "Within 0.3 eV of their top, the valence bands have maxima at Γ (one valley), at a point near k = (0, 0.3, 0.5) (2 valleys, 0.11 eV lower), at the zone-boundary point k = (0.5, 0, 0) (one valley, 0.12 eV lower), at a point near k = (0, 0.12, 0) (2 valleys, 0.17 eV lower) and further off at other points. Here k is in the reciprocal axes of the conventional cell. Valleys with a barrier of under 15 meV between them count as one.", "The highest power factor is sought among the dopings of 10¹⁷ to 10²¹ per cm³ that give the coefficient the carriers' own sign, and leave the Fermi level within 0.5 eV of the gap. At 300, 600 and 900 K it is still rising at one of those limits."]}, "run_times": {"this_property": ["r²SCAN+SOC single point with band energies, 3 runs (24 atoms, 48 k-points): from 7 s (bands at 14 k-points) to 20 s (bands at 45 k-points) on 16 vCPUs (Intel Xeon), summing to 45 s.", "BoltzTraP2, band interpolation and Boltzmann transport (24 atoms, 16 bands, 213 irreducible k-points): 5 s on 4 vCPUs (AMD EPYC).", "BoltzTraP2, band interpolation and search for valleys (24 atoms, 16 bands, 213 irreducible k-points): 2 s on 4 vCPUs (AMD EPYC).", "Together these used 12 vCPU-minutes."]}}